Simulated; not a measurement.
{"formula": "AcSiS3", "space_group": "P2_1/c", "property": "orbital make-up of the electronic states", "method": {"name": "r²SCAN+rVV10, with Löwdin's projections of the states", "program": "our DFT code", "known_error": "In our tests on 61 crystals, our DFT code and VASP agreed within 0.05 eV on a centre and 1 point on a share nine times in ten, but another choice of orbitals often changes a share by 10 to 60% of itself, and typically moves a centre by 0.1 eV, or by 0.3 for an early metal's d and 0.7 for a metal's p."}, "notes": ["Our DFT code projects the states on free atoms' orbitals, made orthogonal by Löwdin's method, and our own script averages over energy, so counts and shares are approximate.", "A shell's centre is the mean energy of the middle 80% of its filled states, over all its element's atoms, and its marks are the means around their 10% and 90% points. Its count includes its share of the bonds, so a formally empty shell has one too.", "Energies are from the valence-band top, and states are counted down to −12 eV, or −17 for Ac 6d, Si 3p and S 3p. A shell may have gaps between its marks, so its centre is a mean and needn't be a level. Weight in a distant band can pull a mark far out, and the centre too.", "The shares of the highest filled and the lowest empty state are means over any states that are degenerate with them. Those within 0.3 eV can differ, since a flatter band nearby can outweigh that state.", "The rest of the states lies in shells that aren't named, such as most elements' outer s, or in no orbital, as between the atoms. Most metals' empty p shells aren't projected on, so their neighbours' counts and shares take in part of that weight.", "The d shell of Ac is wide enough to take in part of the neighbours' states, so its weight in the filled states can be too high.", "The f shell of Ac is empty in the free atom, so its count is mixed in from other states, and its weight in the filled states depends much on the projection.", "r²SCAN puts the empty f levels of Ac too low, so their share of the lowest empty states can be too high.", "The values leave out spin–orbit coupling.", "The remaining notes are on the crystal's structure and ground state.", "The gap in r²SCAN+rVV10 is typically 20 to 30% too narrow, by our tests."], "structure": {"cell": {"a": 6.661, "b": 7.821, "c": 11.32, "beta": 123.9}, "sites": [["Ac", "4e", 0.2041, 0.122, 0.249], ["Si", "4e", 0.1408, 0.6017, 0.0674], ["S", "4e", 0.0709, 0.1904, 0.9356], ["S", "4e", 0.2958, 0.6829, 0.9558], ["S", "4e", 0.3852, 0.0041, 0.7704]], "relaxed_in": "r²SCAN+rVV10", "starting_structure": "a calculated one from the Alexandria database"}, "values": {"filled_shells": {"Ac 6d": {"electrons_per_atom": 1.7, "centre_eV": null, "lower_mark_eV": null, "upper_mark_eV": -1.4}, "Ac 5f": {"electrons_per_atom": 0.4, "centre_eV": -2.35, "lower_mark_eV": -5.5, "upper_mark_eV": -0.9}, "Si 3p": {"electrons_per_atom": 2.4, "centre_eV": null, "lower_mark_eV": null, "upper_mark_eV": -1.5}, "S 3p": {"electrons_per_atom": 4.6, "centre_eV": -2.44, "lower_mark_eV": -5.0, "upper_mark_eV": -0.9}}, "shares_within_0.3_eV_of_the_valence_band_top_percent": {"S 3p": 67, "Si 3p": 18, "Ac 6d": 4, "Ac 5f": 2, "the rest": 10}, "shares_within_0.3_eV_of_the_conduction_band_bottom_percent": {"Ac 6d": 56, "S 3p": 10, "Si 3p": 10, "Ac 5f": 5, "the rest": 19}, "shares_of_the_highest_filled_state_percent": {"S 3p": 69, "Si 3p": 20, "Ac 5f": 1, "Ac 6d": 1, "the rest": 8}, "shares_of_the_lowest_empty_state_percent": {"Ac 6d": 55, "Si 3p": 10, "S 3p": 8, "Ac 5f": 5, "the rest": 21}}, "ground_state": {"method": "r²SCAN+rVV10", "program": "our DFT code", "energy_above_hull_meV_per_atom": 0, "magnetic_order": "none"}, "notes_on_the_results": {"notes": ["Part of Ac 6d lies far down, among the s bands, which pull its lower mark down to −12.7 eV, and can pull its centre too, which comes out at −4.23 eV, so neither is given as a value.", "Part of Si 3p lies far down, among the s bands, which pull its lower mark down to −12.8 eV, and can pull its centre too, which comes out at −5.84 eV, so neither is given as a value."]}, "run_times": {"this_property": ["Our DFT code, r²SCAN+rVV10 single point with density of states (20 atoms, 48 k-points, 378-point k-mesh for the density of states): 60 s on 16 vCPUs (Intel Xeon)."]}}